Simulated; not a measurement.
{"series": "On HfF₄(100) with one added HfF₄ unit, HL hands one L to one Hf atom, and leaves with one of the surface's halogen atoms", "what_changes": "the ligand L", "about": "These values are gathered from the members' own records, and the series may have further members that aren't given here. A pair of members is compared in the methods that have both. The methods disagree on it if two put it in opposite orders, each by more than any stated margin, and it's otherwise too close to tell if one is within that margin. Signs are counted likewise. A percentage is null where the mean size is within the margin. Agreement between methods doesn't show that they're right.", "quantities": [{"quantity": "the adsorption energy, in eV", "methods_and_checks": ["A model of a step in thermal atomic layer etching. Materials and reagents are varied systematically, so this pair needn't be a known or workable etch. A star marks what is bound to the surface. Each gas is the one written molecule, though some would condense or form dimers, as those of Al and Ga do strongly. Plane-wave PAW DFT on slabs in the DFT code, with no zero-point terms. A learned potential proposed the structures, r²SCAN+rVV10 converged them, and any other method is a single point on those. This sort missed our check against the temperatures at which chlorosilanes begin to exchange Cl for F on fluoride powders, which tests only an order. Over 14 cases, the path's highest point over the free reagent in r²SCAN+rVV10 put 16 of 22 like pairs (73%) in the measured order, where the mark was 75% and chance gives 50%. No other reagent or sort of surface was tested. Si(CH₃)₄, which doesn't react, lay above SiCl₄ on 5 of the 5 fluorides that have both values, where the mark was 5 of 6. No single step's measured barrier was found. RPBE has no dispersion term, so can put a state that dispersion binds, as it does a large adsorbed molecule, far too high. The methods' agreement is therefore also counted without it. A search with twice the effort and another seed led DFT to a highest saddle or a product over 0.1 eV lower in 8 of 28 repeated cases (by up to 1.19 eV), and to another sort of outcome in 3. On bare oxides alone, it found a lower one in 4 of 7. "], "members": [{"member": "Cl", "note": "F* + HCl → Cl* + HF. Its starting surface lies 0.1 eV above its lowest form. Its own record lists a doubt.", "r²SCAN+rVV10": -0.72, "HSE06-D3(BJ)": -0.59, "rev-vdW-DF2": -0.49, "RPBE": 0.24, "ωB97M-V": -0.6}, {"member": "acac", "note": "F* + Hacac → acac* + HF. acac is acetylacetonate. Its starting surface lies 0.1 eV above its lowest form. Its own record lists a doubt.", "r²SCAN+rVV10": -2.12, "HSE06-D3(BJ)": -1.88, "rev-vdW-DF2": -1.68, "RPBE": -0.06, "ωB97M-V": -2.19}, {"member": "hfac", "note": "F* + Hhfac → hfac* + HF. hfac is hexafluoroacetylacetonate. Its starting surface lies 0.1 eV above its lowest form. Its own record lists a doubt.", "r²SCAN+rVV10": -1.55, "HSE06-D3(BJ)": -1.19, "rev-vdW-DF2": -1.06, "RPBE": 0.65, "ωB97M-V": -1.55}], "agreement": {"margin": 0.03, "all methods but RPBE": {"on_each_member's_sign": {"agree": 3, "disagree": 0}, "on_each_pair's_order": {"agree": 3, "disagree": 0}}, "all methods": {"on_each_member's_sign": {"agree": 1, "disagree": 2}, "on_each_pair's_order": {"agree": 2, "disagree": 1}}, "HSE06-D3(BJ) against r²SCAN+rVV10": {"on_each_member's_sign": {"agree": 3, "disagree": 0}, "on_each_pair's_order": {"agree": 3, "disagree": 0}, "mean_difference": 0.243, "mean_absolute_difference_as_percent_of_the_mean_size": 16.6, "mean_absolute_difference_in_changes_between_members_as_percent_of_their_mean_size": 16.4}, "rev-vdW-DF2 against r²SCAN+rVV10": {"on_each_member's_sign": {"agree": 3, "disagree": 0}, "on_each_pair's_order": {"agree": 3, "disagree": 0}, "mean_difference": 0.387, "mean_absolute_difference_as_percent_of_the_mean_size": 26.4, "mean_absolute_difference_in_changes_between_members_as_percent_of_their_mean_size": 18.6}, "ωB97M-V against r²SCAN+rVV10": {"on_each_member's_sign": {"agree": 3, "disagree": 0}, "on_each_pair's_order": {"agree": 3, "disagree": 0}, "mean_difference": 0.0167, "mean_absolute_difference_as_percent_of_the_mean_size": 4.3, "mean_absolute_difference_in_changes_between_members_as_percent_of_their_mean_size": 13.6}, "RPBE against r²SCAN+rVV10": {"on_each_member's_sign": {"agree": 1, "disagree": 2}, "on_each_pair's_order": {"agree": 2, "disagree": 1}, "mean_difference": 1.74, "mean_absolute_difference_as_percent_of_the_mean_size": 118.9, "mean_absolute_difference_in_changes_between_members_as_percent_of_their_mean_size": 88.6}}}, {"quantity": "the reaction energy, in eV", "methods_and_checks": ["A model of a step in thermal atomic layer etching. Materials and reagents are varied systematically, so this pair needn't be a known or workable etch. A star marks what is bound to the surface. Each gas is the one written molecule, though some would condense or form dimers, as those of Al and Ga do strongly. Plane-wave PAW DFT on slabs in the DFT code, with no zero-point terms. A learned potential proposed the structures, r²SCAN+rVV10 converged them, and any other method is a single point on those. This sort missed our check against the temperatures at which chlorosilanes begin to exchange Cl for F on fluoride powders, which tests only an order. Over 14 cases, the path's highest point over the free reagent in r²SCAN+rVV10 put 16 of 22 like pairs (73%) in the measured order, where the mark was 75% and chance gives 50%. No other reagent or sort of surface was tested. Si(CH₃)₄, which doesn't react, lay above SiCl₄ on 5 of the 5 fluorides that have both values, where the mark was 5 of 6. No single step's measured barrier was found. RPBE has no dispersion term, so can put a state that dispersion binds, as it does a large adsorbed molecule, far too high. The methods' agreement is therefore also counted without it. A search with twice the effort and another seed led DFT to a highest saddle or a product over 0.1 eV lower in 8 of 28 repeated cases (by up to 1.19 eV), and to another sort of outcome in 3. On bare oxides alone, it found a lower one in 4 of 7. "], "members": [{"member": "Cl", "note": "F* + HCl → Cl* + HF. The surfaces before and after are each in the lowest form that was found with the ligand on that atom, and not the path's own. Any moves count from a rebuilt surface, 0.09 eV below the prepared one in r²SCAN+rVV10, in which the Hf atom has 6 F as neighbours. r²SCAN+rVV10 chose those forms, and in rev-vdW-DF2, RPBE and HSE06-D3(BJ) the path's own starting surface is lower, and in RPBE the path's own product is lower. Its own record lists a doubt.", "r²SCAN+rVV10": 0.23, "rev-vdW-DF2": 0.25, "RPBE": 0.29, "HSE06-D3(BJ)": 0.14, "ωB97M-V": 0.22}, {"member": "acac", "note": "F* + Hacac → acac* + HF. acac is acetylacetonate. The surfaces before and after are each in the lowest form that was found with the ligand on that atom, and not the path's own. In that form the metal atom has moved by 1.7 Å, and the value includes that. Any moves count from a rebuilt surface, 0.09 eV below the prepared one in r²SCAN+rVV10, in which the Hf atom has 6 F as neighbours. r²SCAN+rVV10 chose those forms, and in rev-vdW-DF2, RPBE and HSE06-D3(BJ) the path's own starting surface is lower. Its own record lists a doubt.", "r²SCAN+rVV10": -1.0, "rev-vdW-DF2": -1.2, "RPBE": -1.48, "HSE06-D3(BJ)": -1.35, "ωB97M-V": -1.06}, {"member": "hfac", "note": "F* + Hhfac → hfac* + HF. hfac is hexafluoroacetylacetonate. The surfaces before and after are each in the lowest form that was found with the ligand on that atom, and not the path's own. In that form, 1 of the surface's own F has gone to a new site, and that state's energy includes this, on which the methods can differ much. Any moves count from a rebuilt surface, 0.09 eV below the prepared one in r²SCAN+rVV10, in which the Hf atom has 6 F as neighbours. r²SCAN+rVV10 chose those forms, and in rev-vdW-DF2, RPBE and HSE06-D3(BJ) the path's own starting surface is lower. Its own record lists a doubt.", "r²SCAN+rVV10": -0.57, "rev-vdW-DF2": -0.68, "RPBE": -0.59, "HSE06-D3(BJ)": -0.74, "ωB97M-V": -0.61}], "agreement": {"margin": 0.03, "all methods but RPBE": {"on_each_member's_sign": {"agree": 3, "disagree": 0}, "on_each_pair's_order": {"agree": 3, "disagree": 0}}, "all methods": {"on_each_member's_sign": {"agree": 3, "disagree": 0}, "on_each_pair's_order": {"agree": 3, "disagree": 0}}, "rev-vdW-DF2 against r²SCAN+rVV10": {"on_each_member's_sign": {"agree": 3, "disagree": 0}, "on_each_pair's_order": {"agree": 3, "disagree": 0}, "mean_difference": -0.0967, "mean_absolute_difference_as_percent_of_the_mean_size": 18.3, "mean_absolute_difference_in_changes_between_members_as_percent_of_their_mean_size": 17.9}, "HSE06-D3(BJ) against r²SCAN+rVV10": {"on_each_member's_sign": {"agree": 3, "disagree": 0}, "on_each_pair's_order": {"agree": 3, "disagree": 0}, "mean_difference": -0.203, "mean_absolute_difference_as_percent_of_the_mean_size": 33.9, "mean_absolute_difference_in_changes_between_members_as_percent_of_their_mean_size": 21.1}, "ωB97M-V against r²SCAN+rVV10": {"on_each_member's_sign": {"agree": 3, "disagree": 0}, "on_each_pair's_order": {"agree": 3, "disagree": 0}, "mean_difference": -0.0367, "mean_absolute_difference_as_percent_of_the_mean_size": 6.1, "mean_absolute_difference_in_changes_between_members_as_percent_of_their_mean_size": 4.1}, "RPBE against r²SCAN+rVV10": {"on_each_member's_sign": {"agree": 3, "disagree": 0}, "on_each_pair's_order": {"agree": 3, "disagree": 0}, "mean_difference": -0.147, "mean_absolute_difference_as_percent_of_the_mean_size": 31.1, "mean_absolute_difference_in_changes_between_members_as_percent_of_their_mean_size": 43.9}}}]}